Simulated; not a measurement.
{"formula": "C8H8CuN4NaO2Se4", "space_group": "P2_1/c", "property": "effective masses", "method": {"name": "r²SCAN+rVV10 without spin–orbit coupling or phonons, as the bare bands' conductivity masses, averaged over each edge's carriers at 300 K", "program": "The DFT code and BoltzTraP2 26.3.1"}, "notes": ["A carrier's mass is the harmonic mean over directions.", "The distance to the next band is the least at one k-point, among the states within 0.1 eV of the edge.", "A density-of-states mass gives the effective density of states at 300 K, and can lie under the conductivity mass where a band isn't parabolic.", "Coordinates of k are in the reciprocal axes of the conventional cell.", "The remaining notes are on the crystal's structure and ground state.", "r²SCAN+rVV10 puts Cu's and Ag's filled d levels too high, so such a compound's gap is typically 0.6 to 1.1 eV too narrow, and can close."], "caution": "Some of these results are doubtful; see the notes after them.", "values": {"electron_mass_mₑ": 14, "electron_masses_by_direction_mₑ": {"along b": 9.8, "at 34° from [101]": 12, "at 20° from [10−1]": 36}, "electron_mass_within_layers_mₑ": 18, "electron_density_of_states_mass_mₑ": 10, "effective_density_of_conduction_states_at_300_K_per_cm3": 8.4e+20, "conduction_bottom_at": "zone-boundary point k = (0.5, 0, 0)", "distance_to_the_next_conduction_band_eV": 0.0, "hole_mass_mₑ": 1.7, "hole_masses_by_direction_mₑ": {"along b": 1.5, "at 5° from a": 1.6, "at 5° from the normal to the ab plane": 2.2}, "hole_mass_within_layers_mₑ": 1.9, "hole_density_of_states_mass_mₑ": 1.6, "effective_density_of_valence_states_at_300_K_per_cm3": 5.2e+19, "valence_top_at": "Γ", "distance_to_the_next_valence_band_eV": 0.04}, "structure": {"cell": {"a": 3.902, "b": 15.54, "c": 11.789, "beta": 92.2}, "sites": [["Na", "2a", 0, 0, 0], ["Cu", "2d", 0.5, 0, 0.5], ["C", "4e", -0.0131, 0.1881, 0.8699], ["C", "4e", 0.1021, 0.7431, 0.1998], ["C", "4e", 0.1881, 0.5951, 0.7692], ["C", "4e", 0.2988, 0.6651, 0.8375], ["O", "4e", 0.4204, 0.5857, 0.4107], ["N", "4e", 0.0538, 0.6064, 0.6652], ["N", "4e", 0.2483, 0.7457, 0.8034], ["H", "4e", 0.0628, 0.6775, 0.1716], ["H", "4e", 0.0935, 0.1982, 0.9552], ["H", "4e", 0.3729, 0.6459, 0.3901], ["H", "4e", 0.4669, 0.5605, 0.3371], ["Se", "4e", 0.2178, 0.018, 0.3268], ["Se", "4e", 0.4708, 0.1467, 0.522]], "relaxed_in": "r²SCAN+rVV10", "starting_structure": "a measured one from the Crystallography Open Database"}, "ground_state": {"method": "r²SCAN+rVV10", "program": "dft", "energy_above_hull_meV_per_atom": 222, "magnetic_order": "none"}, "notes_on_the_results": {"notes": ["The gap of these bands, 0.63 eV, is well under HSE06's with spin–orbit coupling, 1.27, so their edges may be other states than the real ones, or have other shapes."], "on_the_method": {"known_error": "We have no test on bands as narrow as its electrons', whose masses depend strongly on the functional, and whose real carriers often hop as small polarons."}}, "run_times": {"this_property": ["r²SCAN+rVV10 single point with band energies, 7 runs (56 atoms, 40 k-points): from 18 s (bands at 1 k-point) to 1.7 min (bands at 320 k-points) on 16 vCPUs, summing to 7.6 min.", "BoltzTraP2, band interpolation and Boltzmann transport (56 atoms, 5 bands, 559 irreducible k-points): 13 s on 4 vCPUs (AMD EPYC).", "Together these used 2.0 vCPU-hours."]}}